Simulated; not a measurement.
{"formula": "C6H12MnN8O4", "space_group": "P-1", "property": "magnetocrystalline anisotropy and orbital moments", "method": {"name": "r²SCAN with spin–orbit coupling, in the projected form, by second variation", "program": "dft", "known_error": "On insulators with first-row d³ or high-spin d⁵ ions in our tests, it missed the measured anisotropy by up to 0.35 meV per magnetic atom. On eight of those in the DFT code, second variation missed by up to 0.13 meV, which was half of that crystal's measured value, and gave the wrong sign for one with a tiny anisotropy. r²SCAN has no unique form for spins that can tilt. On 60 random magnets with small cells, in the DFT code but with older PAW data and coarser k-meshes, the spin–orbit part in its multicollinear form, which we trust less, differed from the projected form's by a median of 21%, and had the other sign for 6. In the projected form, second variation came within 10% of self-consistent runs for 56 of the 58 of those that had both."}, "notes": ["In the calculated order, spins are parallel out to 5.42 Å, and opposed in all of the Mn–Mn pairs at 7.50 Å and in half at 8.19 Å. The real crystal's pattern can be another.", "The anisotropy is for 0 K, and includes the dipolar energy.", "The remaining notes are on the crystal's structure and ground state.", "r²SCAN makes azides too stable beside N₂. So an azide can seem stable though the real one would release energy by giving off N₂.", "Without a U, the gap in r²SCAN+rVV10 of a compound with moments on an open d shell can be several times too narrow.", "r²SCAN+rVV10 can choose the wrong magnetic order, or give one to a crystal that really has none."], "caution": "Some of these results are doubtful; see the notes after them.", "structure": {"cell": {"a": 5.418, "b": 8.188, "c": 7.5, "alpha": 62.84, "beta": 88.95, "gamma": 87.11}, "sites": [["Mn", "1a", 0, 0, 0], ["C", "2i", 0.1612, 0.5067, 0.3516], ["C", "2i", 0.212, 0.3966, 0.5508], ["C", "2i", 0.3227, 0.5142, 0.1875], ["O", "2i", 0.1075, 0.2774, 0.8844], ["O", "2i", 0.2807, 0.9152, 0.2263], ["N", "2i", 0.0543, 0.388, 0.697], ["N", "2i", 0.1647, 0.7962, 0.6227], ["N", "2i", 0.2099, 0.8784, 0.7086], ["N", "2i", 0.2562, 0.9608, 0.7983], ["H", "2i", 0.3828, 0.6537, 0.0966], ["H", "2i", 0.2322, 0.8823, 0.3655], ["H", "2i", 0.2205, 0.4749, 0.0896], ["H", "2i", 0.3778, 0.3088, 0.602], ["H", "2i", 0.4413, -0.0262, 0.2049], ["H", "2i", 0.4841, 0.421, 0.2489]], "relaxed_in": "r²SCAN+rVV10", "starting_structure": "a measured one from the Crystallography Open Database"}, "values": {"anisotropy_constant_MJ_per_m3": 0.035, "anisotropy_energy_meV_per_magnetic_atom": 0.064, "easy_axis": "[1 −0.09 0.39]", "hard_axis": "[0.17 1 −0.61]", "direction_is_clear_of_the_known_error": false}, "ground_state": {"method": "r²SCAN+rVV10", "program": "dft", "energy_above_hull_meV_per_atom": 356, "magnetic_order": "antiferromagnetic"}, "notes_on_the_results": {"notes": ["Spin–orbit coupling is added to the collinear state by second variation. In r²SCAN the spin moments within atomic spheres are Mn ±4.09 μB. Without spin–orbit coupling, and on a rough k-mesh, the gap is about 1.2 eV.", "The easiest direction comes out as [1 −0.09 0.39]. Spins along [−0.75 0.23 1] cost 0.064 meV per magnetic atom more, and along [0.17 1 −0.61], the hardest, 0.110. The barrier between the first two is K = 0.0348 MJ/m³. In our tests on insulators semilocal functionals have missed by as much as this K, so which direction is easiest is in some doubt.", "In meV per magnetic atom, the energy along [−0.75 0.23 1] less that along [1 −0.09 0.39] is made of +0.042 from spin–orbit coupling in second variation and +0.022 from the dipolar fields between the atoms (without a sample's shape). Half the change in each element's spin–orbit energy is Mn +0.044, C +0.000, O −0.005, N +0.003, H +0.000. That splits what two elements cause together equally between them, and would add up to the first part if second order were exact.", "Orbital moments projected on orthogonalised (Löwdin) atomic orbitals are all under 0.002 μB.", "The dipolar part is summed over the spin density of the run without spin–orbit coupling. It leaves out each atom's field on itself, taking an atom to be all the points that lie nearest to it. With touching spheres as the atoms, it would be +0.023 meV per magnetic atom, in place of +0.022.", "In its projected form, r²SCAN sees the spin density only along the direction that is being tested, so a tilt of the spins away from that direction has no exchange field.", "The finest k-mesh has 144 points, with a smearing of 0.05 eV. The directions are compared by their free energies at that smearing. The PAW data and the cutoff, of 594 eV, are the defaults of the DFT code.", "The remaining notes are on the crystal's structure and ground state.", "The crystal's relaxation moved far from the starting structure.", "Its volume ends 5% smaller than in the measured structure from which it began. The calculation leaves out thermal and zero-point expansion."]}, "run_times": {"this_property": ["r²SCAN single point (62 atoms, 18 k-points, spin-polarised): 28 s on 8 vCPUs (Intel Xeon).", "NumPy and SciPy, dipolar sum over the spin density: 56 s on 8 vCPUs (Intel Xeon).", "r²SCAN single point with force-theorem magnetic anisotropy, continued from the converged state, 2 runs (62 atoms, 18 k-points, spin-polarised): 74 s and 4.6 min (144-point k-mesh for the non-self-consistent bands) on 8 vCPUs (Intel Xeon).", "Together these used 58 vCPU-minutes."]}}